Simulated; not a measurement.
{"formula": "MgIrPtZn", "space_group": "F-43m", "property": "Bader charges", "method": {"name": "r²SCAN, with Bader's analysis of the density", "program": "our DFT code", "known_error": "In our tests on over 100 crystals, our DFT code's and VASP's mean charges of an element differed by 0.01 e in the median, and by about 0.3 e at most, in perchlorates, where our DFT code's match a calculation with all the electrons."}, "notes": ["A Bader charge is not an oxidation state: in a salt it's usually smaller, and in an alloy it also counts how the atoms share the space.", "Our own script averages the atoms' charges, and gives any maximum of the density on a bond between two like atoms of a non-metal or metalloid to those atoms.", "Electrons between the atoms, as in an electride, count as an atom's unless the density has a maximum there.", "The values leave out spin–orbit coupling."], "structure": {"cell": {"a": 6.112}, "sites": [["Mg", "4a", 0, 0, 0], ["Ir", "4c", 0.25, 0.25, 0.25], ["Pt", "4d", 0.75, 0.75, 0.75], ["Zn", "4b", 0.5, 0.5, 0.5]], "relaxed_in": "r²SCAN", "starting_structure": "a calculated one from the Alexandria database"}, "values": {"mean_charges_e": {"Mg": 1.63, "Ir": -1.09, "Pt": -1.12, "Zn": 0.58}, "mean_basin_volumes_Å3": {"Mg": 4.7, "Ir": 21.1, "Pt": 20.9, "Zn": 10.3}}, "ground_state": {"method": "r²SCAN", "program": "our DFT code", "energy_above_hull_meV_per_atom": 60, "magnetic_order": "none"}, "run_times": {"this_property": ["Our DFT code, r²SCAN single point with Bader charges (4 atoms, 15×15×15 k-mesh): 13 s on 4 vCPUs (AMD EPYC)."]}}